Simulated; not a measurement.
{"material": "amorphous Be₀.₇Hf₀.₃O₁.₃ on 4H-SiC", "family": "amorphous insulators on GaN and silicon carbide", "design": {"channel": "4H-SiC", "host": "Be", "guest": "Hf", "share": 0.3, "nitrogen": 0}, "what": "one periodic stack of amorphous Be₀.₇Hf₀.₃O₁.₃ and 4H-SiC(0001), with two interfaces", "formula": "Be35Hf15C120H24O77Si120", "method": "Quenched from the melt with the learned potential PET-MAD, and partly relaxed in r²SCAN with the channel's inner planes held. The barriers use this stack's line-up, HSE06 edges for the channel, and dielectric-dependent PBE0 edges for the vibrating glass. The channel is two mirrored halves, whose backs are capped with hydrogen and face each other across a gap.", "check_against_measurements": {"summary": "Barriers for holes were compared with 18 photoemission values from three groups, mostly of simple oxides on GaN. A change of insulator within one group's values was 0.63 eV off, against 1.03 eV for predicting no change, but among the metal oxides alone it was hardly better than predicting no change. Barriers for electrons failed the same check (1.6 eV off, no better than no change), and oxynitrides, the interface's own dipole and the other properties are unchecked.", "properties": {"barrier for holes": {"bar": "missed, with an error in a change of 0.63 eV, where 0.5 was allowed and predicting no change gives 1.03", "least_change_taken_as_resolved": "0.65 eV"}}, "failed": {"barrier for electrons": "an error in a change of 1.63 eV, against a bar of 0.50 and 1.60 for predicting no change"}}, "known_limit": "Against 12 measured cases on GaN and SiC, ten of this method's conduction edges were within about 0.8 eV, as often high as low. MgO's was about 3 eV too low, and that of an oxide of Al and Ti 1.5 eV too high. So a change in the barrier for electrons between insulators was no better than predicting none.", "caveats": ["By our own rule, a cell is partly crystallised if its cations' strongest Bragg peak is over half a perfect crystal's. Glassy ones have 0.15 to 0.4 of it, and some lie between.", "The hybrid's gaps of these glasses can miss those of real films by about 2 eV either way. Silica's is 9.9 eV against a measured 8.9 (Afanas'ev and Stesmans, 2000), and MgO's barriers on GaN are 2.3 eV for holes and 0.1 for electrons, against a measured 1.2 and 2.8 (Supardan and colleagues, 2019)."], "quench_ps": 14.7, "partly_crystallised": false, "strongest_bragg_peak_of_the_cations": 0.244, "barriers_ev": {"electrons": 1.699, "holes": 2.275}, "r2scan_gap_at_one_k_point_ev": 2.804, "largest_force_left_ev_angstrom": 0.06, "structure_from_learned_potential": {"lattice_angstrom": [[9.228, 5.328, 0.0], [-9.228, 5.328, 0.0], [0.0, 0.0, 43.004]], "sites_fractional": [["Si", 0.9942, 0.496, 0.638], ["Si", 0.1641, 0.8316, 0.6383], ["Si", 0.9987, 0.0021, 0.6385], ["Si", 0.1662, 0.3327, 0.6362], ["Si", 0.3292, 0.6671, 0.6372], ["Si", 0.3325, 0.1684, 0.6364], ["Si", 0.4967, 0.496, 0.6379], ["Si", 0.6632, 0.8283, 0.6379], ["Si", 0.4984, 0.9975, 0.6369], ["Si", 0.6613, 0.3303, 0.6379], ["Si", 0.8336, 0.6664, 0.6382], ["Si", 0.8355, 0.1663, 0.6369], ["C", 0.1614, 0.6643, 0.623], ["C", 0.3308, 0.9989, 0.6232], ["C", 0.1653, 0.1657, 0.6221], ["C", 0.3333, 0.5016, 0.6233], ["C", 0.4981, 0.8311, 0.6227], ["C", 0.4983, 0.3332, 0.6217], ["C", 0.665, 0.6626, 0.6236], ["C", 0.8304, 0.997, 0.6232], ["C", 0.6662, 0.1652, 0.6233], ["C", 0.8297, 0.4982, 0.6234], ["C", 0.9991, 0.8339, 0.6241], ["C", 0.0004, 0.3341, 0.6222], ["Si", 0.1654, 0.6661, 0.5789], ["Si", 0.3325, 0.9996, 0.579], ["Si", 0.1662, 0.1662, 0.5786], ["Si", 0.3336, 0.5005, 0.5789], ["Si", 0.4999, 0.833, 0.5788], ["Si", 0.4999, 0.3337, 0.5785], ["Si", 0.6664, 0.6655, 0.5792], ["Si", 0.8327, 0.9994, 0.5791], ["Si", 0.6664, 0.1663, 0.579], ["Si", 0.8325, 0.4997, 0.5792], ["Si", 1.0, 0.8335, 0.5793], ["Si", 0.0002, 0.3338, 0.5786], ["C", 0.1667, 0.5, 0.5642], ["C", 0.3333, 0.8333, 0.5642], ["C", 0.1667, 1.0, 0.5642], ["C", 0.3333, 0.3333, 0.5642], ["C", 0.5, 0.6667, 0.5642], ["C", 0.5, 0.1667, 0.5642], ["C", 0.6667, 0.5, 0.5642], ["C", 0.8333, 0.8333, 0.5642], ["C", 0.6667, 1.0, 0.5642], ["C", 0.8333, 0.3333, 0.5642], ["C", 0.0, 0.6667, 0.5642], ["C", 0.0, 0.1667, 0.5642], ["Si", 0.1667, 0.5, 0.5202], ["Si", 0.3333, 0.8333, 0.5202], ["Si", 0.1667, 1.0, 0.5202], ["Si", 0.3333, 0.3333, 0.5202], ["Si", 0.5, 0.6667, 0.5202], ["Si", 0.5, 0.1667, 0.5202], ["Si", 0.6667, 0.5, 0.5202], ["Si", 0.8333, 0.8333, 0.5202], ["Si", 0.6667, 1.0, 0.5202], ["Si", 0.8333, 0.3333, 0.5202], ["Si", 0.0, 0.6667, 0.5202], ["Si", 0.0, 0.1667, 0.5202], ["C", 0.1667, 0.6667, 0.5055], ["C", 0.3333, 0.0, 0.5055], ["C", 0.1667, 0.1667, 0.5055], ["C", 0.3333, 0.5, 0.5055], ["C", 0.5, 0.8333, 0.5055], ["C", 0.5, 0.3333, 0.5055], ["C", 0.6667, 0.6667, 0.5055], ["C", 0.8333, 0.0, 0.5055], ["C", 0.6667, 0.1667, 0.5055], ["C", 0.8333, 0.5, 0.5055], ["C", 0.0, 0.8333, 0.5055], ["C", 0.0, 0.3333, 0.5055], ["Si", 0.1667, 0.6667, 0.4616], ["Si", 0.3333, 0.0, 0.4616], ["Si", 0.1667, 0.1667, 0.4616], ["Si", 0.3333, 0.5, 0.4616], ["Si", 0.5, 0.8333, 0.4616], ["Si", 0.5, 0.3333, 0.4616], ["Si", 0.6667, 0.6667, 0.4616], ["Si", 0.8333, 0.0, 0.4616], ["Si", 0.6667, 0.1667, 0.4616], ["Si", 0.8333, 0.5, 0.4616], ["Si", 0.0, 0.8333, 0.4616], ["Si", 0.0, 0.3333, 0.4616], ["C", 1.0, 0.5, 0.4471], ["C", 0.1667, 0.8333, 0.4471], ["C", 0.0, 0.0, 0.4471], ["C", 0.1667, 0.3333, 0.4471], ["C", 0.3333, 0.6667, 0.4471], ["C", 0.3333, 0.1667, 0.4471], ["C", 0.5, 0.5, 0.4471], ["C", 0.6667, 0.8333, 0.4471], ["C", 0.5, 1.0, 0.4471], ["C", 0.6667, 0.3333, 0.4471], ["C", 0.8333, 0.6667, 0.4471], ["C", 0.8333, 0.1667, 0.4471], ["Si", 1.0, 0.5, 0.4031], ["Si", 0.1667, 0.8333, 0.4031], ["Si", 0.0, 0.0, 0.4031], ["Si", 0.1667, 0.3333, 0.4031], ["Si", 0.3333, 0.6667, 0.4031], ["Si", 0.3333, 0.1667, 0.4031], ["Si", 0.5, 0.5, 0.4031], ["Si", 0.6667, 0.8333, 0.4031], ["Si", 0.5, 1.0, 0.4031], ["Si", 0.6667, 0.3333, 0.4031], ["Si", 0.8333, 0.6667, 0.4031], ["Si", 0.8333, 0.1667, 0.4031], ["C", 0.1667, 0.6667, 0.3884], ["C", 0.3333, 0.0, 0.3884], ["C", 0.1667, 0.1667, 0.3884], ["C", 0.3333, 0.5, 0.3884], ["C", 0.5, 0.8333, 0.3884], ["C", 0.5, 0.3333, 0.3884], ["C", 0.6667, 0.6667, 0.3884], ["C", 0.8333, 0.0, 0.3884], ["C", 0.6667, 0.1667, 0.3884], ["C", 0.8333, 0.5, 0.3884], ["C", 0.0, 0.8333, 0.3884], ["C", 0.0, 0.3333, 0.3884], ["H", 0.1667, 0.6667, 0.3635], ["H", 0.3333, 0.0, 0.3635], ["H", 0.1667, 0.1667, 0.3635], ["H", 0.3333, 0.5, 0.3635], ["H", 0.5, 0.8333, 0.3635], ["H", 0.5, 0.3333, 0.3635], ["H", 0.6667, 0.6667, 0.3635], ["H", 0.8333, 0.0, 0.3635], ["H", 0.6667, 0.1667, 0.3635], ["H", 0.8333, 0.5, 0.3635], ["H", 0.0, 0.8333, 0.3635], ["H", 0.0, 0.3333, 0.3635], ["Si", 0.0018, 0.509, 0.9989], ["Si", 0.1746, 0.8402, 0.0004], ["Si", 0.0002, 0.0017, 0.001], ["Si", 0.1663, 0.3264, 0.9977], ["Si", 0.337, 0.6706, 0.9999], ["Si", 0.3328, 0.1655, 0.002], ["Si", 0.4942, 0.4969, 0.9975], ["Si", 0.6711, 0.8379, 0.9985], ["Si", 0.5007, 0.0081, 0.0021], ["Si", 0.6702, 0.3384, 0.0006], ["Si", 0.8338, 0.6725, 0.0013], ["Si", 0.8266, 0.164, 0.0018], ["C", 0.17, 0.6705, 0.0143], ["C", 0.3339, 0.0025, 0.0167], ["C", 0.1665, 0.1664, 0.0155], ["C", 0.3303, 0.4984, 0.013], ["C", 0.5034, 0.8385, 0.0135], ["C", 0.501, 0.3358, 0.0138], ["C", 0.6619, 0.6656, 0.0135], ["C", 0.8345, 0.0017, 0.0157], ["C", 0.6667, 0.1725, 0.0167], ["C", 0.8349, 0.5049, 0.0146], ["C", 0.0038, 0.8363, 0.0144], ["C", 0.001, 0.3359, 0.0114], ["Si", 0.1671, 0.6672, 0.0585], ["Si", 0.3331, 0.0002, 0.0596], ["Si", 0.1663, 0.1667, 0.059], ["Si", 0.3327, 0.4993, 0.0578], ["Si", 0.5011, 0.8342, 0.0581], ["Si", 0.5006, 0.3343, 0.0583], ["Si", 0.6649, 0.666, 0.058], ["Si", 0.8332, 1.0, 0.0589], ["Si", 0.6665, 0.1677, 0.0596], ["Si", 0.8335, 0.5007, 0.0587], ["Si", 0.001, 0.834, 0.0586], ["Si", 0.001, 0.3342, 0.0575], ["C", 0.1667, 0.5, 0.0731], ["C", 0.3333, 0.8333, 0.0731], ["C", 0.1667, 1.0, 0.0731], ["C", 0.3333, 0.3333, 0.0731], ["C", 0.5, 0.6667, 0.0731], ["C", 0.5, 0.1667, 0.0731], ["C", 0.6667, 0.5, 0.0731], ["C", 0.8333, 0.8333, 0.0731], ["C", 0.6667, 1.0, 0.0731], ["C", 0.8333, 0.3333, 0.0731], ["C", 0.0, 0.6667, 0.0731], ["C", 0.0, 0.1667, 0.0731], ["Si", 0.1667, 0.5, 0.1171], ["Si", 0.3333, 0.8333, 0.1171], ["Si", 0.1667, 1.0, 0.1171], ["Si", 0.3333, 0.3333, 0.1171], ["Si", 0.5, 0.6667, 0.1171], ["Si", 0.5, 0.1667, 0.1171], ["Si", 0.6667, 0.5, 0.1171], ["Si", 0.8333, 0.8333, 0.1171], ["Si", 0.6667, 1.0, 0.1171], ["Si", 0.8333, 0.3333, 0.1171], ["Si", 0.0, 0.6667, 0.1171], ["Si", 0.0, 0.1667, 0.1171], ["C", 0.1667, 0.6667, 0.1318], ["C", 0.3333, 0.0, 0.1318], ["C", 0.1667, 0.1667, 0.1318], ["C", 0.3333, 0.5, 0.1318], ["C", 0.5, 0.8333, 0.1318], ["C", 0.5, 0.3333, 0.1318], ["C", 0.6667, 0.6667, 0.1318], ["C", 0.8333, 0.0, 0.1318], ["C", 0.6667, 0.1667, 0.1318], ["C", 0.8333, 0.5, 0.1318], ["C", 0.0, 0.8333, 0.1318], ["C", 0.0, 0.3333, 0.1318], ["Si", 0.1667, 0.6667, 0.1757], ["Si", 0.3333, 0.0, 0.1757], ["Si", 0.1667, 0.1667, 0.1757], ["Si", 0.3333, 0.5, 0.1757], ["Si", 0.5, 0.8333, 0.1757], ["Si", 0.5, 0.3333, 0.1757], ["Si", 0.6667, 0.6667, 0.1757], ["Si", 0.8333, 0.0, 0.1757], ["Si", 0.6667, 0.1667, 0.1757], ["Si", 0.8333, 0.5, 0.1757], ["Si", 0.0, 0.8333, 0.1757], ["Si", 0.0, 0.3333, 0.1757], ["C", 1.0, 0.5, 0.1902], ["C", 0.1667, 0.8333, 0.1902], ["C", 0.0, 0.0, 0.1902], ["C", 0.1667, 0.3333, 0.1902], ["C", 0.3333, 0.6667, 0.1902], ["C", 0.3333, 0.1667, 0.1902], ["C", 0.5, 0.5, 0.1902], ["C", 0.6667, 0.8333, 0.1902], ["C", 0.5, 1.0, 0.1902], ["C", 0.6667, 0.3333, 0.1902], ["C", 0.8333, 0.6667, 0.1902], ["C", 0.8333, 0.1667, 0.1902], ["Si", 1.0, 0.5, 0.2342], ["Si", 0.1667, 0.8333, 0.2342], ["Si", 0.0, 0.0, 0.2342], ["Si", 0.1667, 0.3333, 0.2342], ["Si", 0.3333, 0.6667, 0.2342], ["Si", 0.3333, 0.1667, 0.2342], ["Si", 0.5, 0.5, 0.2342], ["Si", 0.6667, 0.8333, 0.2342], ["Si", 0.5, 1.0, 0.2342], ["Si", 0.6667, 0.3333, 0.2342], ["Si", 0.8333, 0.6667, 0.2342], ["Si", 0.8333, 0.1667, 0.2342], ["C", 0.1667, 0.6667, 0.2489], ["C", 0.3333, 0.0, 0.2489], ["C", 0.1667, 0.1667, 0.2489], ["C", 0.3333, 0.5, 0.2489], ["C", 0.5, 0.8333, 0.2489], ["C", 0.5, 0.3333, 0.2489], ["C", 0.6667, 0.6667, 0.2489], ["C", 0.8333, 0.0, 0.2489], ["C", 0.6667, 0.1667, 0.2489], ["C", 0.8333, 0.5, 0.2489], ["C", 0.0, 0.8333, 0.2489], ["C", 0.0, 0.3333, 0.2489], ["H", 0.1667, 0.6667, 0.2737], ["H", 0.3333, 0.0, 0.2737], ["H", 0.1667, 0.1667, 0.2737], ["H", 0.3333, 0.5, 0.2737], ["H", 0.5, 0.8333, 0.2737], ["H", 0.5, 0.3333, 0.2737], ["H", 0.6667, 0.6667, 0.2737], ["H", 0.8333, 0.0, 0.2737], ["H", 0.6667, 0.1667, 0.2737], ["H", 0.8333, 0.5, 0.2737], ["H", 0.0, 0.8333, 0.2737], ["H", 0.0, 0.3333, 0.2737], ["O", 0.3785, 0.0449, 0.9115], ["Be", 0.0942, 0.8021, 0.7845], ["Hf", 0.3441, 0.4307, 0.7558], ["Hf", 0.8408, 0.1699, 0.824], ["Be", 0.3314, 0.2894, 0.9458], ["O", 0.9848, 0.0781, 0.8354], ["O", 0.9391, 0.2881, 0.7249], ["O", 0.4454, 0.5827, 0.906], ["O", 0.4399, 0.1783, 0.7839], ["O", 0.977, 0.4823, 0.6764], ["O", 0.0094, 0.7021, 0.9104], ["O", 0.9927, 0.68, 0.8099], ["O", 0.7193, 0.9464, 0.8219], ["Be", 0.9637, 0.233, 0.8911], ["Be", 0.9905, 0.9218, 0.765], ["O", 0.8613, 0.8636, 0.7897], ["Be", 0.5233, 0.0019, 0.7151], ["O", 0.6704, 0.129, 0.9181], ["Be", 0.4371, 0.2, 0.8947], ["Hf", 0.6634, 0.5887, 0.7083], ["O", 0.8436, 0.8314, 0.9127], ["Be", 0.8374, 0.8431, 0.9487], ["O", 0.4844, 0.4788, 0.6772], ["Hf", 0.0027, 0.859, 0.8823], ["O", 0.2275, 0.5167, 0.7823], ["O", 0.6897, 0.7583, 0.7317], ["O", 0.395, 0.306, 0.9115], ["Be", 0.3536, 0.0313, 0.9478], ["O", 0.0945, 0.5778, 0.8585], ["O", 0.0362, 0.8058, 0.7495], ["Be", 0.4492, 0.5626, 0.825], ["Be", 0.7751, 0.0745, 0.9314], ["Be", 0.8554, 0.9101, 0.8249], ["O", 0.8364, 0.6903, 0.9633], ["O", 0.1718, 0.2869, 0.9594], ["Hf", 0.0204, 0.161, 0.7091], ["O", 0.4769, 0.9837, 0.6747], ["O", 0.6784, 0.2283, 0.8204], ["O", 0.2353, 0.2746, 0.7896], ["Be", 0.5462, 0.8478, 0.8241], ["Be", 0.9052, 0.3293, 0.6928], ["O", 0.6982, 0.8462, 0.9613], ["Be", 0.799, 0.4525, 0.7602], ["O", 0.2126, 0.862, 0.9621], ["O", 0.6862, 0.3396, 0.9614], ["O", 0.1928, 0.5193, 0.9202], ["Be", 0.6326, 0.2858, 0.7924], ["Hf", 0.1757, 0.1985, 0.8553], ["Be", 0.1972, 0.3843, 0.8082], ["O", 0.6647, 0.5489, 0.9082], ["O", 0.8604, 0.1845, 0.6745], ["O", 0.5396, 0.4527, 0.7436], ["O", 0.4985, 0.0416, 0.9648], ["Hf", 0.4975, 0.9709, 0.8884], ["O", 0.1191, 0.0626, 0.8906], ["O", 0.7144, 0.4754, 0.7915], ["O", 0.18, 0.3299, 0.6742], ["Be", 0.3154, 0.3171, 0.6889], ["Hf", 0.8164, 0.5312, 0.9318], ["O", 0.3253, 0.7699, 0.8965], ["O", 0.1451, 0.6184, 0.7262], ["Be", 0.5001, 0.4705, 0.9177], ["O", 0.8407, 0.6683, 0.677], ["O", 0.1608, 0.8581, 0.8516], ["O", 0.6555, 0.8056, 0.6751], ["O", 0.3035, 0.4368, 0.8387], ["Be", 0.7402, 0.2535, 0.8934], ["O", 0.4979, 0.5424, 0.7933], ["Be", 0.0555, 0.4492, 0.7882], ["Hf", 0.3254, 0.9949, 0.8221], ["Be", 0.6528, 0.1702, 0.952], ["Be", 0.679, 0.3174, 0.8487], ["O", 0.9309, 0.1394, 0.9197], ["O", 0.1699, 0.821, 0.6772], ["O", 0.64, 0.3147, 0.6754], ["O", 0.3751, 0.8578, 0.7239], ["O", 0.8107, 0.5451, 0.7294], ["O", 0.329, 0.1568, 0.9637], ["Be", 0.0946, 0.7016, 0.8374], ["Be", 0.8419, 0.5538, 0.816], ["O", 0.2412, 0.2731, 0.7234], ["Hf", 0.2614, 0.549, 0.8752], ["O", 0.6541, 0.9754, 0.7255], ["O", 0.3403, 0.6747, 0.9616], ["O", 0.9879, 0.9976, 0.9626], ["O", 0.8171, 0.1393, 0.7768], ["Be", 0.2583, 0.6002, 0.7061], ["O", 0.8627, 0.4164, 0.9024], ["O", 0.4684, 0.9385, 0.8414], ["O", 0.3408, 0.1593, 0.8473], ["O", 0.5902, 0.2351, 0.8779], ["O", 0.0023, 0.018, 0.676], ["O", 0.6861, 0.2774, 0.758], ["O", 0.249, 0.8106, 0.7918], ["O", 0.5166, 0.8205, 0.785], ["Be", 0.2717, 0.153, 0.7846], ["O", 0.5004, 0.697, 0.8465], ["O", 0.0011, 0.5445, 0.9613], ["O", 0.3481, 0.1917, 0.6747], ["O", 0.9542, 0.0187, 0.7426], ["O", 0.8362, 0.2166, 0.8697], ["O", 0.0368, 0.3431, 0.8149], ["O", 0.633, 0.8972, 0.8974], ["Be", 0.4917, 0.1954, 0.6895], ["Hf", 0.1775, 0.6943, 0.9315], ["Be", 0.6044, 0.5109, 0.7777], ["Be", 0.9296, 0.4849, 0.8696], ["Be", 0.3478, 0.57, 0.936], ["Hf", 0.733, 0.9287, 0.7675], ["O", 0.4823, 0.1264, 0.7205], ["Be", 0.5228, 0.1928, 0.7512], ["Hf", 0.0122, 0.6834, 0.7126], ["O", 0.1214, 0.3273, 0.8797], ["O", 0.4572, 0.4678, 0.959], ["Hf", 0.3308, 0.7315, 0.7607], ["O", 0.3198, 0.6837, 0.6751], ["O", 0.3656, 0.591, 0.7288], ["O", 0.1619, 0.9923, 0.7917], ["Be", 0.3306, 0.8403, 0.6885], ["Be", 0.6603, 0.8551, 0.708], ["O", 0.81, 0.4765, 0.8479], ["Be", 0.0371, 0.1431, 0.9436], ["Be", 0.8451, 0.2742, 0.7558], ["O", 0.7839, 0.1444, 0.9653], ["O", 0.9313, 0.4392, 0.7712], ["Hf", 0.6578, 0.7355, 0.8862], ["O", 0.8263, 0.7961, 0.854]]}, "structure_after_r2scan": {"lattice_angstrom": [[9.228, 5.328, 0.0], [-9.228, 5.328, 0.0], [0.0, 0.0, 43.004]], "sites_fractional": [["Si", 0.9946, 0.4955, 0.6377], ["Si", 0.1645, 0.831, 0.6379], ["Si", 0.9991, 0.0014, 0.638], ["Si", 0.1662, 0.332, 0.6358], ["Si", 0.3294, 0.6661, 0.6371], ["Si", 0.3328, 0.1679, 0.6362], ["Si", 0.497, 0.4957, 0.6376], ["Si", 0.6636, 0.8276, 0.6378], ["Si", 0.4986, 0.996, 0.637], ["Si", 0.6616, 0.3304, 0.6378], ["Si", 0.8344, 0.666, 0.6379], ["Si", 0.8357, 0.1657, 0.6367], ["C", 0.1619, 0.6637, 0.6229], ["C", 0.3315, 0.9986, 0.6232], ["C", 0.1656, 0.1652, 0.6219], ["C", 0.3332, 0.501, 0.6231], ["C", 0.4984, 0.8303, 0.6226], ["C", 0.4985, 0.3327, 0.6216], ["C", 0.6656, 0.6624, 0.6235], ["C", 0.8303, 0.9964, 0.6231], ["C", 0.6662, 0.1647, 0.6235], ["C", 0.8302, 0.4978, 0.6233], ["C", 0.9997, 0.8335, 0.6239], ["C", 0.0004, 0.3334, 0.6221], ["Si", 0.1654, 0.6658, 0.5789], ["Si", 0.3326, 0.9996, 0.579], ["Si", 0.1664, 0.1661, 0.5785], ["Si", 0.3337, 0.5005, 0.5788], ["Si", 0.4999, 0.8328, 0.5788], ["Si", 0.5, 0.3337, 0.5784], ["Si", 0.6664, 0.6653, 0.5791], ["Si", 0.8325, 0.9992, 0.5791], ["Si", 0.6665, 0.1661, 0.5791], ["Si", 0.8325, 0.4995, 0.5791], ["Si", 0.0001, 0.8334, 0.5793], ["Si", 0.0003, 0.3337, 0.5785], ["C", 0.1667, 0.5, 0.5642], ["C", 0.3333, 0.8333, 0.5642], ["C", 0.1667, 1.0, 0.5642], ["C", 0.3333, 0.3333, 0.5642], ["C", 0.5, 0.6667, 0.5642], ["C", 0.5, 0.1667, 0.5642], ["C", 0.6667, 0.5, 0.5642], ["C", 0.8333, 0.8333, 0.5642], ["C", 0.6667, 1.0, 0.5642], ["C", 0.8333, 0.3333, 0.5642], ["C", 0.0, 0.6667, 0.5642], ["C", 0.0, 0.1667, 0.5642], ["Si", 0.1667, 0.5, 0.5202], ["Si", 0.3333, 0.8333, 0.5202], ["Si", 0.1667, 1.0, 0.5202], ["Si", 0.3333, 0.3333, 0.5202], ["Si", 0.5, 0.6667, 0.5202], ["Si", 0.5, 0.1667, 0.5202], ["Si", 0.6667, 0.5, 0.5202], ["Si", 0.8333, 0.8333, 0.5202], ["Si", 0.6667, 1.0, 0.5202], ["Si", 0.8333, 0.3333, 0.5202], ["Si", 0.0, 0.6667, 0.5202], ["Si", 0.0, 0.1667, 0.5202], ["C", 0.1667, 0.6667, 0.5055], ["C", 0.3333, 0.0, 0.5055], ["C", 0.1667, 0.1667, 0.5055], ["C", 0.3333, 0.5, 0.5055], ["C", 0.5, 0.8333, 0.5055], ["C", 0.5, 0.3333, 0.5055], ["C", 0.6667, 0.6667, 0.5055], ["C", 0.8333, 0.0, 0.5055], ["C", 0.6667, 0.1667, 0.5055], ["C", 0.8333, 0.5, 0.5055], ["C", 0.0, 0.8333, 0.5055], ["C", 0.0, 0.3333, 0.5055], ["Si", 0.1667, 0.6667, 0.4616], ["Si", 0.3333, 0.0, 0.4616], ["Si", 0.1667, 0.1667, 0.4616], ["Si", 0.3333, 0.5, 0.4616], ["Si", 0.5, 0.8333, 0.4616], ["Si", 0.5, 0.3333, 0.4616], ["Si", 0.6667, 0.6667, 0.4616], ["Si", 0.8333, 0.0, 0.4616], ["Si", 0.6667, 0.1667, 0.4616], ["Si", 0.8333, 0.5, 0.4616], ["Si", 0.0, 0.8333, 0.4616], ["Si", 0.0, 0.3333, 0.4616], ["C", 1.0, 0.5, 0.4471], ["C", 0.1667, 0.8333, 0.4471], ["C", 0.0, 0.0, 0.4471], ["C", 0.1667, 0.3333, 0.4471], ["C", 0.3333, 0.6667, 0.4471], ["C", 0.3333, 0.1667, 0.4471], ["C", 0.5, 0.5, 0.4471], ["C", 0.6667, 0.8333, 0.4471], ["C", 0.5, 1.0, 0.4471], ["C", 0.6667, 0.3333, 0.4471], ["C", 0.8333, 0.6667, 0.4471], ["C", 0.8333, 0.1667, 0.4471], ["Si", 1.0, 0.5, 0.4031], ["Si", 0.1667, 0.8333, 0.4031], ["Si", 0.0, 0.0, 0.4031], ["Si", 0.1667, 0.3333, 0.4031], ["Si", 0.3333, 0.6667, 0.4031], ["Si", 0.3333, 0.1667, 0.4031], ["Si", 0.5, 0.5, 0.4031], ["Si", 0.6667, 0.8333, 0.4031], ["Si", 0.5, 1.0, 0.4031], ["Si", 0.6667, 0.3333, 0.4031], ["Si", 0.8333, 0.6667, 0.4031], ["Si", 0.8333, 0.1667, 0.4031], ["C", 0.1667, 0.6667, 0.3884], ["C", 0.3333, 0.0, 0.3884], ["C", 0.1667, 0.1667, 0.3884], ["C", 0.3333, 0.5, 0.3884], ["C", 0.5, 0.8333, 0.3884], ["C", 0.5, 0.3333, 0.3884], ["C", 0.6667, 0.6667, 0.3884], ["C", 0.8333, 0.0, 0.3884], ["C", 0.6667, 0.1667, 0.3884], ["C", 0.8333, 0.5, 0.3884], ["C", 0.0, 0.8333, 0.3884], ["C", 0.0, 0.3333, 0.3884], ["H", 0.1667, 0.6667, 0.3635], ["H", 0.3333, 0.0, 0.3635], ["H", 0.1667, 0.1667, 0.3635], ["H", 0.3333, 0.5, 0.3635], ["H", 0.5, 0.8333, 0.3635], ["H", 0.5, 0.3333, 0.3635], ["H", 0.6667, 0.6667, 0.3635], ["H", 0.8333, 0.0, 0.3635], ["H", 0.6667, 0.1667, 0.3635], ["H", 0.8333, 0.5, 0.3635], ["H", 0.0, 0.8333, 0.3635], ["H", 0.0, 0.3333, 0.3635], ["Si", 0.0021, 0.5079, 0.9985], ["Si", 0.1752, 0.839, 0.0001], ["Si", 0.0006, 0.0009, 0.0008], ["Si", 0.1676, 0.3261, 0.9976], ["Si", 0.3367, 0.6683, 0.9994], ["Si", 0.3335, 0.1642, 0.0018], ["Si", 0.4958, 0.4951, 0.9974], ["Si", 0.6716, 0.8363, 0.9984], ["Si", 0.5012, 0.0062, 0.0017], ["Si", 0.6705, 0.3367, 0.0005], ["Si", 0.8344, 0.6714, 0.0008], ["Si", 0.8284, 0.1639, 0.0019], ["C", 0.1704, 0.6693, 0.014], ["C", 0.3345, 0.0013, 0.0165], ["C", 0.1673, 0.1656, 0.0153], ["C", 0.3319, 0.4978, 0.0128], ["C", 0.5032, 0.8366, 0.0131], ["C", 0.5016, 0.334, 0.0139], ["C", 0.663, 0.6644, 0.0135], ["C", 0.835, 0.0009, 0.0156], ["C", 0.6673, 0.1708, 0.0166], ["C", 0.8352, 0.5039, 0.0144], ["C", 0.0043, 0.8355, 0.0142], ["C", 0.002, 0.3355, 0.0114], ["Si", 0.1672, 0.6671, 0.0582], ["Si", 0.3332, 1.0, 0.0594], ["Si", 0.1664, 0.1664, 0.0588], ["Si", 0.3328, 0.4991, 0.0576], ["Si", 0.5009, 0.8339, 0.0579], ["Si", 0.5007, 0.3339, 0.0583], ["Si", 0.665, 0.6656, 0.0578], ["Si", 0.8333, 0.9997, 0.0588], ["Si", 0.6663, 0.1674, 0.0594], ["Si", 0.8335, 0.5005, 0.0585], ["Si", 0.0012, 0.8339, 0.0584], ["Si", 0.0011, 0.3342, 0.0575], ["C", 0.1667, 0.5, 0.0731], ["C", 0.3333, 0.8333, 0.0731], ["C", 0.1667, 1.0, 0.0731], ["C", 0.3333, 0.3333, 0.0731], ["C", 0.5, 0.6667, 0.0731], ["C", 0.5, 0.1667, 0.0731], ["C", 0.6667, 0.5, 0.0731], ["C", 0.8333, 0.8333, 0.0731], ["C", 0.6667, 1.0, 0.0731], ["C", 0.8333, 0.3333, 0.0731], ["C", 0.0, 0.6667, 0.0731], ["C", 0.0, 0.1667, 0.0731], ["Si", 0.1667, 0.5, 0.1171], ["Si", 0.3333, 0.8333, 0.1171], ["Si", 0.1667, 1.0, 0.1171], ["Si", 0.3333, 0.3333, 0.1171], ["Si", 0.5, 0.6667, 0.1171], ["Si", 0.5, 0.1667, 0.1171], ["Si", 0.6667, 0.5, 0.1171], ["Si", 0.8333, 0.8333, 0.1171], ["Si", 0.6667, 1.0, 0.1171], ["Si", 0.8333, 0.3333, 0.1171], ["Si", 0.0, 0.6667, 0.1171], ["Si", 0.0, 0.1667, 0.1171], ["C", 0.1667, 0.6667, 0.1318], ["C", 0.3333, 0.0, 0.1318], ["C", 0.1667, 0.1667, 0.1318], ["C", 0.3333, 0.5, 0.1318], ["C", 0.5, 0.8333, 0.1318], ["C", 0.5, 0.3333, 0.1318], ["C", 0.6667, 0.6667, 0.1318], ["C", 0.8333, 0.0, 0.1318], ["C", 0.6667, 0.1667, 0.1318], ["C", 0.8333, 0.5, 0.1318], ["C", 0.0, 0.8333, 0.1318], ["C", 0.0, 0.3333, 0.1318], ["Si", 0.1667, 0.6667, 0.1757], ["Si", 0.3333, 0.0, 0.1757], ["Si", 0.1667, 0.1667, 0.1757], ["Si", 0.3333, 0.5, 0.1757], ["Si", 0.5, 0.8333, 0.1757], ["Si", 0.5, 0.3333, 0.1757], ["Si", 0.6667, 0.6667, 0.1757], ["Si", 0.8333, 0.0, 0.1757], ["Si", 0.6667, 0.1667, 0.1757], ["Si", 0.8333, 0.5, 0.1757], ["Si", 0.0, 0.8333, 0.1757], ["Si", 0.0, 0.3333, 0.1757], ["C", 1.0, 0.5, 0.1902], ["C", 0.1667, 0.8333, 0.1902], ["C", 0.0, 0.0, 0.1902], ["C", 0.1667, 0.3333, 0.1902], ["C", 0.3333, 0.6667, 0.1902], ["C", 0.3333, 0.1667, 0.1902], ["C", 0.5, 0.5, 0.1902], ["C", 0.6667, 0.8333, 0.1902], ["C", 0.5, 1.0, 0.1902], ["C", 0.6667, 0.3333, 0.1902], ["C", 0.8333, 0.6667, 0.1902], ["C", 0.8333, 0.1667, 0.1902], ["Si", 1.0, 0.5, 0.2342], ["Si", 0.1667, 0.8333, 0.2342], ["Si", 0.0, 0.0, 0.2342], ["Si", 0.1667, 0.3333, 0.2342], ["Si", 0.3333, 0.6667, 0.2342], ["Si", 0.3333, 0.1667, 0.2342], ["Si", 0.5, 0.5, 0.2342], ["Si", 0.6667, 0.8333, 0.2342], ["Si", 0.5, 1.0, 0.2342], ["Si", 0.6667, 0.3333, 0.2342], ["Si", 0.8333, 0.6667, 0.2342], ["Si", 0.8333, 0.1667, 0.2342], ["C", 0.1667, 0.6667, 0.2489], ["C", 0.3333, 0.0, 0.2489], ["C", 0.1667, 0.1667, 0.2489], ["C", 0.3333, 0.5, 0.2489], ["C", 0.5, 0.8333, 0.2489], ["C", 0.5, 0.3333, 0.2489], ["C", 0.6667, 0.6667, 0.2489], ["C", 0.8333, 0.0, 0.2489], ["C", 0.6667, 0.1667, 0.2489], ["C", 0.8333, 0.5, 0.2489], ["C", 0.0, 0.8333, 0.2489], ["C", 0.0, 0.3333, 0.2489], ["H", 0.1667, 0.6667, 0.2737], ["H", 0.3333, 0.0, 0.2737], ["H", 0.1667, 0.1667, 0.2737], ["H", 0.3333, 0.5, 0.2737], ["H", 0.5, 0.8333, 0.2737], ["H", 0.5, 0.3333, 0.2737], ["H", 0.6667, 0.6667, 0.2737], ["H", 0.8333, 0.0, 0.2737], ["H", 0.6667, 0.1667, 0.2737], ["H", 0.8333, 0.5, 0.2737], ["H", 0.0, 0.8333, 0.2737], ["H", 0.0, 0.3333, 0.2737], ["O", 0.381, 0.044, 0.9111], ["Be", 0.0984, 0.812, 0.7856], ["Hf", 0.3473, 0.4298, 0.7552], ["Hf", 0.8436, 0.1649, 0.8235], ["Be", 0.3404, 0.29, 0.9455], ["O", 0.9866, 0.0713, 0.835], ["O", 0.9412, 0.2872, 0.7246], ["O", 0.4436, 0.5791, 0.9059], ["O", 0.4486, 0.1827, 0.7836], ["O", 0.9778, 0.4817, 0.6762], ["O", 0.0079, 0.6996, 0.9096], ["O", 0.9919, 0.6857, 0.8098], ["O", 0.7207, 0.9419, 0.821], ["Be", 0.9691, 0.2364, 0.8907], ["Be", 0.9692, 0.9031, 0.7602], ["O", 0.8603, 0.8601, 0.788], ["Be", 0.5204, 0.9998, 0.7143], ["O", 0.6763, 0.1306, 0.9181], ["Be", 0.4308, 0.1948, 0.891], ["Hf", 0.6651, 0.5874, 0.7075], ["O", 0.8436, 0.8304, 0.9122], ["Be", 0.837, 0.8415, 0.9483], ["O", 0.4844, 0.4785, 0.6769], ["Hf", 0.0008, 0.8563, 0.8814], ["O", 0.2287, 0.5134, 0.7819], ["O", 0.6892, 0.7547, 0.7315], ["O", 0.3965, 0.3042, 0.9107], ["Be", 0.3568, 0.0322, 0.9472], ["O", 0.0981, 0.5782, 0.8568], ["O", 0.042, 0.8101, 0.7494], ["Be", 0.4514, 0.5605, 0.824], ["Be", 0.7869, 0.0874, 0.932], ["Be", 0.8555, 0.9046, 0.8237], ["O", 0.837, 0.6881, 0.9627], ["O", 0.1745, 0.2889, 0.9595], ["Hf", 0.0214, 0.1606, 0.7078], ["O", 0.4768, 0.9782, 0.6748], ["O", 0.6835, 0.2265, 0.8194], ["O", 0.2413, 0.2731, 0.7891], ["Be", 0.5471, 0.8454, 0.8239], ["Be", 0.908, 0.3292, 0.6926], ["O", 0.698, 0.8427, 0.9613], ["Be", 0.8038, 0.4527, 0.7598], ["O", 0.2142, 0.8605, 0.9619], ["O", 0.6875, 0.3376, 0.9613], ["O", 0.189, 0.5183, 0.9185], ["Be", 0.6374, 0.2847, 0.7917], ["Hf", 0.1769, 0.1959, 0.8549], ["Be", 0.2015, 0.3813, 0.8075], ["O", 0.6652, 0.5471, 0.9078], ["O", 0.8621, 0.1841, 0.6744], ["O", 0.5423, 0.4497, 0.7428], ["O", 0.5007, 0.0408, 0.9644], ["Hf", 0.5025, 0.9722, 0.8883], ["O", 0.1171, 0.0591, 0.8901], ["O", 0.7179, 0.4742, 0.7907], ["O", 0.1798, 0.3288, 0.6739], ["Be", 0.315, 0.3166, 0.6884], ["Hf", 0.8166, 0.5274, 0.9315], ["O", 0.3281, 0.7702, 0.8963], ["O", 0.1446, 0.6154, 0.7259], ["Be", 0.501, 0.4686, 0.9173], ["O", 0.8427, 0.6675, 0.6767], ["O", 0.1639, 0.8582, 0.8519], ["O", 0.6561, 0.8029, 0.6751], ["O", 0.307, 0.4345, 0.8379], ["Be", 0.7441, 0.253, 0.8929], ["O", 0.5024, 0.5421, 0.7926], ["Be", 0.0576, 0.4439, 0.7882], ["Hf", 0.331, 0.9962, 0.8235], ["Be", 0.6545, 0.1698, 0.952], ["Be", 0.6839, 0.3143, 0.8478], ["O", 0.9386, 0.1446, 0.9196], ["O", 0.1705, 0.82, 0.6769], ["O", 0.6406, 0.3183, 0.6754], ["O", 0.3711, 0.8567, 0.7242], ["O", 0.8152, 0.547, 0.7294], ["O", 0.3301, 0.1548, 0.9634], ["Be", 0.1014, 0.7052, 0.8356], ["Be", 0.8441, 0.5547, 0.8154], ["O", 0.2434, 0.2732, 0.723], ["Hf", 0.2648, 0.5504, 0.8739], ["O", 0.6492, 0.9706, 0.7252], ["O", 0.3361, 0.6681, 0.961], ["O", 0.989, 0.9977, 0.9623], ["O", 0.8188, 0.137, 0.7763], ["Be", 0.2601, 0.5993, 0.7061], ["O", 0.8658, 0.4168, 0.9016], ["O", 0.4748, 0.9376, 0.8413], ["O", 0.3487, 0.1591, 0.8513], ["O", 0.5951, 0.2308, 0.8768], ["O", 0.004, 0.0166, 0.6755], ["O", 0.6908, 0.277, 0.7571], ["O", 0.248, 0.8047, 0.7939], ["O", 0.5141, 0.819, 0.7847], ["Be", 0.2811, 0.1537, 0.7846], ["O", 0.4986, 0.6937, 0.8457], ["O", 0.0015, 0.5432, 0.9609], ["O", 0.3482, 0.1916, 0.6746], ["O", 0.9469, 0.0121, 0.7402], ["O", 0.8403, 0.2157, 0.8693], ["O", 0.0401, 0.336, 0.8144], ["O", 0.6312, 0.8922, 0.8961], ["Be", 0.493, 0.2021, 0.6898], ["Hf", 0.1775, 0.6951, 0.9306], ["Be", 0.6075, 0.509, 0.7769], ["Be", 0.9337, 0.4868, 0.8687], ["Be", 0.3411, 0.5687, 0.9343], ["Hf", 0.7284, 0.9259, 0.7671], ["O", 0.4835, 0.1273, 0.72], ["Be", 0.5274, 0.1959, 0.7505], ["Hf", 0.0154, 0.6836, 0.712], ["O", 0.1254, 0.3268, 0.8787], ["O", 0.4633, 0.4615, 0.9592], ["Hf", 0.327, 0.7296, 0.7611], ["O", 0.3196, 0.6818, 0.6751], ["O", 0.3678, 0.5917, 0.7289], ["O", 0.1774, 0.9964, 0.7943], ["Be", 0.3298, 0.8377, 0.6884], ["Be", 0.659, 0.8514, 0.7078], ["O", 0.8128, 0.4746, 0.847], ["Be", 0.0439, 0.145, 0.9434], ["Be", 0.848, 0.273, 0.7554], ["O", 0.7874, 0.1462, 0.9654], ["O", 0.9349, 0.4376, 0.7713], ["Hf", 0.6585, 0.7326, 0.8859], ["O", 0.8243, 0.7917, 0.8531]]}, "definitions": "The barrier for holes is the channel's valence edge less the insulator's, and that for electrons is the insulator's conduction edge less the channel's. By our own rule, the glass's valence edge passes over one filled level for every 20 anions, which in oxides usually puts it 0.2 to 0.7 eV under the highest, and with nitrogen can put it further. Its conduction edge passes over up to as many empty levels that are spread over fewer than ten atoms.", "run_times": ["r²SCAN and HSE06 on the channel's crystal (8 atoms): 8 s on 16 vCPUs (Intel Xeon).", "melt, quench and vibrations of the glass with PET-MAD, 6 runs (124 atoms): 1,548 to 3,564 s each on 4 vCPUs (AMD EPYC, Intel Xeon).", "r²SCAN relaxation of the glass in the DFT code, 6 runs (124 atoms): 141 to 421 s each on 16 vCPUs (AMD EPYC, Intel Xeon).", "levels of the glass in the DFT code, once with HSE06 and twice with dielectric-dependent PBE0, 6 runs (124 atoms): 295 to 444 s each on 16 vCPUs (AMD EPYC).", "melt and quench of the insulator on the channel with PET-MAD, 10 runs (295 atoms): 850 to 1,586 s each on 16 vCPUs (AMD EPYC, Intel Xeon).", "r²SCAN relaxation of the stack in the DFT code, 10 runs (391 atoms): 220 to 431 s each on 16 vCPUs (AMD EPYC, Intel Xeon)."]}